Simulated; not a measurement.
{"material": "amorphous Ni₆₄B₃₆", "family": "amorphous metals", "design": {"base": "Ni", "second": "B", "second_percent": 36, "third": null, "third_percent": 0, "fourth": null, "fourth_percent": 0}, "nominal_atomic_percent": {"B": 36.0, "Ni": 64.0}, "method": "One cell of this glass, which learned potentials quenched from the melt and DFT then relaxed. One cell's values scatter about the glass's. So fast a quench leaves more disorder than a real glass has, and the composition may really crystallise or unmix. VASP then calculated the cells in r²SCAN at one k-point, without spin. A cell counts as relaxed if no force is over 0.15 eV/Å. For the moduli, our DFT code relaxed the atoms of this cell further, to a tolerance of 0.01 eV/Å, in r²SCAN at one k-point, at VASP's volume and with spin treated as in VASP. No atom moved by more than 0.04 Å. Our DFT code then relaxed the atoms again under each of six strains, at ±1%. A cell gives no moduli if an atom then moves by over 0.15 Å. One k-point is coarse for a metal, so a finer mesh could move the moduli either way. The moduli are Voigt's averages, an upper bound. Neighbours are counted within the mean of their solid-angle shells (but within 0.4 Å of the sum of their covalent radii for a pair of B or P with B, Si, P or Ge), and their means are over the atoms. The mean bond length averages each kind of bond's median. The formation energy is from the elements' crystals and molecules, whose runs had their own cutoff and k-meshes, with no correction.", "check_against_measurements": {"summary": "Against measurements on amorphous metals, this method's mean error, and its root-mean-square error in a change, were: density 3% high and 9% (31 cases); Young's modulus 9% low and 17% (58 cases, and 2 with no value). Over amorphous materials of all sorts, they were 1% high and 2% for 50 bond lengths, and 1% high and 13% for 53 coordination numbers. No formation energy or thermal conductivity was compared. Magnetisations were compared almost only for alloys rich in Fe, Co and Ni. The spins start parallel, so a dilute alloy can keep a moment here and really be no ferromagnet, as Co₄₅Y₅₅ did, with 0.12 T. Moduli for which DFT relaxed the atoms under strain, as here, weren't compared with measurements. In those that were, a learned potential proposed how the atoms shift, which relaxes them less fully, and so gives stiffer values. So this record's method is probably further below measured moduli, on average, than that comparison shows.", "properties": {"density": {"bar": "missed, with an error in a change of 9%, against a bar of 5.5% and 80% for predicting no change", "least_change_taken_as_resolved": "10%"}, "Young's modulus": {"bar": "unchecked", "least_change_taken_as_resolved": "22%"}}}, "atoms_in_the_cell": {"B": 36, "Ni": 64}, "density_g_per_cm3": 7.784, "youngs_modulus_gpa": 173.041, "mean_coordination": 11.46, "mean_bond_length_angstrom": 2.304, "formation_energy_ev_per_atom": -0.168, "bulk_modulus_gpa": 234.295, "shear_modulus_gpa": 62.837, "failures": [], "structure_from_the_learned_potential": {"cubic_cell_side_angstrom": 9.623, "positions_angstrom": {"B": [[2.023, 1.814, 0.36], [1.926, 2.625, 6.169], [8.353, 5.38, 2.451], [9.525, 4.629, 5.133], [8.355, 1.949, 6.116], [6.365, 8.626, 1.085], [6.469, 3.253, 1.936], [3.367, 5.756, 0.76], [0.116, 6.578, 2.401], [5.222, 6.628, 3.518], [3.162, 0.476, 3.053], [7.337, 8.253, 7.82], [8.513, 1.376, 9.12], [2.712, 5.867, 5.564], [1.725, 8.251, 9.267], [5.039, 2.44, 1.35], [3.993, 3.348, 8.103], [3.178, 3.446, 3.648], [8.955, 1.099, 3.058], [1.911, 7.52, 5.929], [3.847, 6.18, 2.454], [1.221, 3.262, 1.498], [0.715, 4.619, 8.309], [0.507, 0.486, 4.378], [4.673, 8.856, 0.812], [7.694, 7.851, 5.204], [9.39, 6.171, 8.53], [6.203, 0.706, 4.02], [5.714, 3.98, 5.088], [7.935, 3.104, 0.028], [6.25, 5.433, 8.888], [9.215, 0.05, 1.422], [4.375, 8.362, 7.223], [5.35, 2.246, 7.61], [8.359, 4.098, 3.8], [2.056, 8.69, 2.747]], "Ni": [[1.097, 1.13, 2.246], [0.436, 4.685, 3.121], [7.615, 6.857, 9.203], [5.782, 3.44, 9.278], [4.273, 0.702, 6.959], [1.734, 6.72, 3.981], [5.082, 0.609, 2.197], [4.998, 2.699, 3.598], [7.395, 2.386, 7.805], [2.343, 8.949, 7.38], [7.691, 3.926, 5.648], [6.268, 8.251, 3.91], [8.629, 6.293, 4.311], [6.212, 1.902, 5.737], [0.717, 5.902, 6.5], [3.161, 2.293, 2.005], [7.44, 0.029, 2.429], [2.334, 1.903, 7.944], [4.014, 8.151, 2.744], [4.094, 7.524, 5.179], [8.878, 2.928, 1.862], [1.896, 4.212, 4.936], [6.186, 6.145, 5.269], [5.696, 6.878, 7.607], [2.496, 4.707, 2.305], [3.986, 2.955, 5.951], [3.662, 7.772, 9.195], [0.704, 0.416, 9.32], [7.226, 4.823, 0.961], [4.129, 5.087, 4.289], [7.656, 7.201, 2.093], [4.231, 1.555, 9.39], [0.06, 7.736, 0.709], [7.938, 9.187, 0.013], [4.76, 4.418, 1.656], [2.362, 1.82, 4.402], [9.554, 2.508, 4.477], [2.544, 3.828, 0.022], [8.146, 4.624, 8.294], [8.365, 0.267, 7.358], [5.384, 6.784, 1.085], [0.174, 3.384, 6.777], [0.093, 8.558, 3.047], [8.069, 0.318, 4.843], [4.431, 0.377, 4.625], [2.792, 9.538, 0.981], [0.754, 0.992, 6.258], [6.555, 4.779, 3.334], [6.804, 1.583, 0.714], [8.029, 6.687, 6.778], [3.247, 6.671, 7.174], [0.168, 7.98, 7.941], [6.206, 8.856, 6.254], [0.054, 8.27, 5.563], [1.794, 6.197, 8.98], [2.105, 7.095, 1.599], [0.077, 5.127, 0.758], [2.461, 4.351, 7.276], [0.298, 2.85, 9.262], [7.336, 2.309, 3.529], [4.291, 5.277, 8.795], [5.749, 4.348, 7.05], [2.173, 9.067, 4.66], [5.682, 9.168, 8.716]]}}, "structure_relaxed_by_dft": {"cubic_cell_side_angstrom": 9.599, "positions_angstrom": {"B": [[1.993, 1.805, 0.374], [1.915, 2.639, 6.172], [8.327, 5.404, 2.465], [9.432, 4.722, 5.165], [8.337, 1.967, 6.123], [6.316, 8.662, 1.032], [6.584, 3.184, 1.735], [3.41, 5.782, 0.725], [0.152, 6.577, 2.429], [5.235, 6.602, 3.542], [3.158, 0.475, 3.049], [7.408, 8.107, 7.544], [8.45, 1.325, 9.125], [2.711, 5.87, 5.54], [1.731, 8.222, 9.239], [5.028, 2.444, 1.406], [3.983, 3.308, 8.115], [3.031, 3.491, 3.563], [8.886, 1.114, 3.05], [1.944, 7.52, 5.918], [3.929, 6.19, 2.389], [1.22, 3.244, 1.534], [0.794, 4.542, 8.349], [0.528, 0.513, 4.338], [4.66, 8.998, 0.726], [7.681, 7.886, 5.534], [9.414, 6.054, 8.508], [6.213, 0.586, 4.085], [5.648, 3.951, 5.07], [7.841, 3.019, 0.144], [6.265, 5.417, 8.802], [9.199, 9.597, 1.422], [4.369, 8.381, 7.168], [5.345, 2.193, 7.622], [8.315, 4.117, 3.781], [2.099, 8.624, 2.816]], "Ni": [[1.05, 1.17, 2.24], [0.445, 4.734, 3.196], [7.66, 6.807, 9.066], [5.762, 3.418, 9.281], [4.174, 0.735, 6.953], [1.691, 6.756, 3.984], [5.081, 0.663, 2.246], [4.857, 2.71, 3.654], [7.356, 2.326, 7.815], [2.264, 8.93, 7.357], [7.651, 3.9, 5.621], [6.434, 8.095, 3.964], [8.506, 6.396, 4.279], [6.179, 1.91, 5.734], [0.809, 5.913, 6.489], [3.125, 2.3, 1.984], [7.401, 0.009, 2.428], [2.304, 1.927, 7.953], [4.138, 8.134, 2.724], [4.11, 7.507, 5.152], [8.837, 3.012, 1.937], [1.853, 4.202, 4.97], [6.09, 6.011, 5.299], [5.725, 6.891, 7.532], [2.453, 4.783, 2.232], [3.96, 2.944, 5.972], [3.676, 7.83, 9.125], [0.684, 0.39, 9.277], [7.189, 4.888, 0.961], [4.037, 5.095, 4.213], [7.639, 7.215, 1.975], [4.189, 1.531, 9.412], [0.112, 7.702, 0.726], [7.949, 9.094, 9.592], [4.754, 4.418, 1.656], [2.365, 1.844, 4.385], [9.489, 2.528, 4.456], [2.488, 3.825, 0.006], [8.129, 4.51, 8.362], [8.378, 0.237, 7.32], [5.413, 6.795, 0.897], [0.174, 3.419, 6.775], [0.083, 8.558, 3.06], [8.095, 0.366, 4.845], [4.411, 0.376, 4.631], [2.763, 9.522, 1.026], [0.751, 1.02, 6.233], [6.509, 4.757, 3.311], [6.657, 1.411, 0.562], [8.074, 6.326, 6.711], [3.277, 6.676, 7.147], [0.104, 7.888, 7.939], [6.126, 8.979, 6.188], [0.072, 8.257, 5.581], [1.836, 6.187, 8.96], [2.18, 7.118, 1.589], [0.112, 5.128, 0.802], [2.509, 4.36, 7.263], [0.239, 2.799, 9.295], [7.208, 2.284, 3.474], [4.296, 5.261, 8.743], [5.751, 4.258, 7.061], [2.186, 9.075, 4.702], [5.728, 9.161, 8.608]]}}, "run_times": ["tight r²SCAN relaxation in our DFT code, 6 runs (100 atoms): 12 to 58 s each on 16 vCPUs (AMD EPYC, Intel Xeon).", "r²SCAN relaxations in our DFT code at a strain of each sign, 18 runs (100 atoms): 27 to 96 s each on 16 vCPUs (AMD EPYC, Intel Xeon)."]}